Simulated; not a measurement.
{"formula": "NiSi", "space_group": "Pnma", "property": "surface energy and work function", "of": {"face": "(0 1 1)", "termination": "Si, with Ni at 0.78 Å beneath it as cut"}, "method": {"name": "r²SCAN on a slab", "program": "dft", "known_error": "In our r²SCAN tests, work functions were 0.2 eV too low on average and up to 0.7 (37 faces of 16 crystals), and five elements' mean surface energies within 21% of measurement; compounds' are untested."}, "notes": ["The slab has no spin, so any moment that Ni would take up at the face is left out.", "The surface stress is rough: in our test on one face of a metal, it went from 0.8 to 1.9 N/m with the mesh and the thickness.", "The cut breaks 24.1 Ni–Si (2.31 to 2.39 Å), 6.0 Ni–Ni (2.69 Å) and 6.0 Si–Si (2.65 Å) bonds per nm², for the two new faces together.", "The slab is bare and stoichiometric. A learned potential (PET-OMat) chose its cut and starting positions, from which r²SCAN relaxed it. A reconstruction may have been missed, and no other thickness was tried."], "caution": "The crystal's structure or ground state is in some doubt; see the notes after the results.", "values": {"surface_energy_J_per_m2": 1.73, "work_function_eV": 4.79, "tensile_surface_stress_averaged_over_directions_N_per_m": -0.4, "outer_atoms_move_out_from_slab_middle_A": {"Si": -0.14}}, "measured": ["Measured on NiSi (Pnma): work function 4.82 eV.", "Measured on NiSi (Pnma): work function 4.7 eV."], "structure": {"cell": {"a": 5.105, "b": 3.353, "c": 5.559}, "sites": [["Ni", "4c", 0.0079, 0.25, 0.1888], ["Si", "4c", 0.1787, 0.25, 0.584]], "relaxed_in": "r²SCAN", "starting_structure": "a measured one from the Crystallography Open Database", "slab": {"atoms": 32, "thickness_A": 11.5, "surface_cell": {"a": 5.1, "b": 6.49, "gamma": 90.0}}}, "ground_state": {"method": "r²SCAN", "program": "dft", "energy_above_hull_meV_per_atom": 0, "magnetic_order": "none"}, "notes_on_the_results": {"notes": ["The remaining notes are on the crystal's structure and ground state.", "Learned potentials relaxed some other structures of this formula and put them higher, and DFT didn't calculate them, so one may still be lower."]}, "run_times": {"this_property": ["The learned potential PET-OMat, screening and relaxations of candidate slabs, 3 runs (at most 112 atoms): from 37 s (1 face) to 3.2 min (13 faces) on 16 vCPUs (Intel Xeon), summing to 4.5 min.", "r²SCAN relaxation in a fixed cell, 3 runs (cell with vacuum): from 74 s (24 atoms, 77 k-points, 4 steps) to 9.0 min (48 atoms, 48 k-points, 5 steps) on 16 vCPUs, summing to 12 min.", "r²SCAN single point, 6 runs: from 15 s (16 atoms, 1,188 k-points) to 3.2 min (48 atoms, 99 k-points, cell with vacuum) on 16 vCPUs, summing to 6.8 min.", "Together these used 6.1 vCPU-hours.", "These runs were for 3 cuts of its faces together."]}}